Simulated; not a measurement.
{"formula": "Y3ScS6", "space_group": "R-3", "property": "orbital make-up of the electronic states", "method": {"name": "r²SCAN, with Löwdin's projections of the states", "program": "our DFT code", "known_error": "In our tests on 61 crystals, our DFT code and VASP agreed within 0.05 eV on a centre and 1 point on a share nine times in ten, but another choice of orbitals often changes a share by 10 to 60% of itself, and typically moves a centre by 0.1 eV, or by 0.3 for an early metal's d and 0.7 for a metal's p."}, "notes": ["Our DFT code projects the states on free atoms' orbitals, made orthogonal by Löwdin's method, and our own script averages over energy, so counts and shares are approximate.", "A shell's centre is the mean energy of the middle 80% of its filled states, over all its element's atoms, and its marks are the means around their 10% and 90% points. Its count includes its share of the bonds, so a formally empty shell has one too.", "Energies are from the valence-band top, and states are counted down to −17 eV. A shell may have gaps between its marks, so its centre is a mean and needn't be a level. Weight in a distant band can pull a mark far out, and the centre too.", "The shares of the highest filled and the lowest empty state are means over any states that are degenerate with them. Those within 0.3 eV can differ, since a flatter band nearby can outweigh that state.", "The rest of the states lies in shells that aren't named, such as most elements' outer s, or in no orbital, as between the atoms. Most metals' empty p shells aren't projected on, so their neighbours' counts and shares take in part of that weight.", "The d shells of Y and Sc are wide enough to take in part of the neighbours' states, so their weight in the filled states can be too high.", "The remaining notes are on the crystal's structure and ground state.", "The gap in r²SCAN is typically 20 to 30% too narrow, by our tests."], "caution": "The crystal's structure or ground state is in some doubt; see the notes after the results.", "structure": {"cell": {"a": 11.283, "c": 13.362}, "sites": [["Y", "18f", 0.0504, 0.2712, 0.2008], ["Sc", "3a", 0, 0, 0], ["Sc", "3b", 0, 0, 0.5], ["S", "18f", 0.0208, 0.2049, 0.398], ["S", "18f", 0.0309, 0.1912, 0.882]], "relaxed_in": "r²SCAN", "starting_structure": "a calculated one from the Alexandria database"}, "values": {"filled_shells": {"Y 4d": {"electrons_per_atom": 1.7, "centre_eV": null, "lower_mark_eV": null, "upper_mark_eV": -0.9}, "Sc 3d": {"electrons_per_atom": 1.6, "centre_eV": null, "lower_mark_eV": null, "upper_mark_eV": -1.0}, "S 3p": {"electrons_per_atom": 4.8, "centre_eV": -1.75, "lower_mark_eV": -3.1, "upper_mark_eV": -0.5}}, "shares_within_0.3_eV_of_the_valence_band_top_percent": {"S 3p": 92, "Y 4d": 5, "Sc 3d": 1, "the rest": 2}, "shares_within_0.3_eV_of_the_conduction_band_bottom_percent": {"Sc 3d": 51, "Y 4d": 37, "S 3p": 6, "the rest": 6}, "shares_of_the_highest_filled_state_percent": {"S 3p": 94, "Y 4d": 4, "the rest": 2}, "shares_of_the_lowest_empty_state_percent": {"Y 4d": 49, "Sc 3d": 39, "S 3p": 5, "the rest": 7}}, "ground_state": {"method": "r²SCAN", "program": "our DFT code", "energy_above_hull_meV_per_atom": 19, "magnetic_order": "none"}, "notes_on_the_results": {"notes": ["Part of Y 4d lies far down, among the s bands, which pull its lower mark down to −11.4 eV, and can pull its centre too, which comes out at −3.05 eV, so neither is given as a value.", "Part of Sc 3d lies far down, among the s bands, which pull its lower mark down to −8.6 eV, and can pull its centre too, which comes out at −2.43 eV, so neither is given as a value.", "The remaining notes are on the crystal's structure and ground state.", "Another structure of this formula, one built by analogy with a form of Er₃ScS₆, in space group P2_1/m, lies 7 meV per atom below the crystal."]}, "run_times": {"this_property": ["Our DFT code, r²SCAN single point with density of states (20 atoms, 4×4×4 k-mesh, 7×7×7 k-mesh for the density of states): 20 s on 16 vCPUs (AMD EPYC)."]}}